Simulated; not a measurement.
{"film": "amorphous GeSe₂", "guest": "Rh", "charge": "0", "method": "Plane-wave PAW DFT in our DFT code, at Γ, in fixed periodic cells with one added atom of the guest. Many starts were proposed by a learned potential, and r²SCAN found every structure here, with a cutoff of 330 eV, coarse grids and a held total spin. Energies are single points at those structures, with a free spin and the program's search for lower electronic states, in r²SCAN, r²SCAN+rVV10 and PBEsol at 570 eV, and in HSE06 and DD-PBE0 at 510 eV. (The cutoffs are smooth, and the program's warnings quote their upper ends, 10% higher.) Another method may prefer another site, spin or path than r²SCAN's. DD-PBE0 is PBE0 with 1/ε∞ of exact exchange, here 0.18. A full shell with a wide gap was tested for a magnetic state only in r²SCAN. There is no spin–orbit coupling, and no thermal or zero-point term. A cell's highest filled and lowest empty Kohn–Sham levels are given where they lie at the guest, shifted for its images, which can put them outside the gap.", "cells": "The film is modelled by 6 periodic cells, with no surface, which were chosen from 10 for a low energy and a wide gap. First a learned NEP potential quenched them from the melt at a median rate of about 0.5 K/ps under 0.3 GPa, and the learned PET-MAD-S 1.6 annealed those. r²SCAN, in an earlier build of our DFT code, then aged each by keeping whichever of over 100 local disturbances lowered it, and r²SCAN+rVV10 relaxed it to zero stress. This record uses 3 of them. ", "check_against_measurements": "This film and charge haven't been checked. In the method's main check, which it missed, singly charged ions' barriers in SiO₂ and As₂Se₃ were about a quarter too low. Six looser comparisons were from 56% too low to 31% too high, and four disputed or doubtful measurements were missed by factors of 2 to 9.", "known_errors": "Cells' barriers scatter by a median 21% of their mean. A missed chain leaves a barrier too high, and a missed site too low. Searched twice as hard from another seed, 11 barriers under 2.8 eV moved by a mean of 7% (37% at worst). Higher ones are usually too high: 11 moved by a mean of 12% (39% at worst), mostly downwards. The RPA, at r²SCAN's structures, differed from 113 full shells' barriers by a mean of 4%, and VASP's r²SCAN from 14 barriers by 1%. In cells four times as large, 9 barriers at charge +1 moved by a mean of 1.4%, and 3 other saddles weren't found again. Real films have rarer and deeper traps, and other defects, than a few small cells do.", "film_alone": {"atoms_in_a_cell": {"Ge": 34, "Se": 68}, "density_g_per_cm3": 4.15, "r²SCAN_permittivity_at_Γ_as_a_median_of_three_cells": {"static": 7.86, "optical": 5.7}, "flaws_summed_over_these_cells": {"Ge with 2 bonds": 5, "Ge with 3 bonds": 3, "Se with 3 bonds": 4, "Se with 1 bonds": 1}}, "definitions": "A cell's barrier is the highest top on the lowest chain of hops found that takes the guest from its lowest site to a site at least 10 Å away, and counts from the lowest site. The search, in r²SCAN, pulled the guest from the low sites in many directions, ran elastic bands between some of them, converged the saddles that mattered, and relaxed to both sides of each. The other methods were run only at the first site and r²SCAN's one or two highest tops, so they can miss their own highest. It's that atom's own barrier, with no field and no other defect. The charge is the whole cell's, and the barrier has no correction for its images. The film's strain energy is that of its atoms as they stand, with the guest taken away, over the untouched film. Its lasting change compares the last site with the first, each emptied and relaxed. Two of the film's atoms count as bonded up to 0.33 Å over their covalent radii's sum, unless both are Si, Ge, B or P and they share two or more N, O or C neighbours. A bond is listed as broken or made only if their distance also changes by over 0.5 Å, and a metal's contacts with metals, Si or Ge aren't listed.", "this_charge's_mean_energy_over_the_stablest_at_mid-gap_eV": {"r²SCAN": 0.0, "HSE06": 0.04}, "mean_barrier_eV": {"r²SCAN": 2.35, "r²SCAN+rVV10": 2.36, "PBEsol": 2.38, "HSE06": 2.36, "DD-PBE0": 2.33}, "methods_spread_percent_of_r²SCAN's": 2, "methods_agree_on_the_cells'_order": true, "rates": {"about": "log₁₀ of the rate a second of such a move, from each method's mean barrier, with an assumed prefactor of 10¹³ a second, no field, and the film and the charge unchanged. An error of 0.2 eV is 1.5 powers of ten at 400 °C.", "100 °C": {"r²SCAN": -18.7, "r²SCAN+rVV10": -18.9, "PBEsol": -19.1, "HSE06": -18.9, "DD-PBE0": -18.5, "r²SCAN's_slowest_and_fastest_cells": [-22.0, -13.9]}, "400 °C": {"r²SCAN": -4.6, "r²SCAN+rVV10": -4.7, "PBEsol": -4.8, "HSE06": -4.7, "DD-PBE0": -4.4, "r²SCAN's_slowest_and_fastest_cells": [-6.4, -1.9]}}, "by_cell": {"cell 1": {"search": "7 paths that a learned potential proposed, 228 pulls (61 of them drawing together atoms of the film that had lost a bond) and 19 bands met 227 sites and 39 converged saddles, in 17,519 force calls, of which the last 4,573 gained little or nothing.", "barrier_eV": {"r²SCAN": 2.46, "r²SCAN+rVV10": 2.48, "PBEsol": 2.49, "HSE06": 2.42, "DD-PBE0": 2.39}, "r²SCAN": {"lowest_site": {"film's_bonds_changed": {"broken": {"Ge–Se": 1}, "made": {"Ge–Se": 1}}, "neighbours_Å": "Ge 2.37, Ge 2.37, Se 2.42, Se 2.48, Se 2.60", "guest's_Bader_charge_e": -0.07, "cell's_moment_μB": 1.0, "guest's_Hirshfeld_moment_μB": 0.3, "film's_strain_energy_eV": 1.42, "atoms_within_3.6_Å_of_the_guest_xyz": "Ge -2.35 -0.28 -0.11; Ge -0.27 0.28 2.34; Se 0.14 -2.41 0.17; Se -0.08 2.47 -0.21; Se 1.22 0.06 -2.30; Ge -1.04 0.72 -3.28; Se -2.27 -1.39 -2.29"}, "highest_top": {"distance_from_the_lowest_site_Å": 4.2, "film's_bonds_changed_since_then": {"broken": {"Ge–Se": 2}, "made": {"Ge–Se": 3}}, "neighbours_Å": "Ge 2.31, Se 2.41, Se 2.52, Se 2.55", "guest's_Bader_charge_e": 0.05, "cell's_moment_μB": 1.0, "guest's_Hirshfeld_moment_μB": 0.57, "highest_filled_level": {"share_on_the_guest": 0.59}, "lowest_empty_level": {"share_on_the_guest": 0.45}, "film's_strain_energy_eV": 1.34, "atoms_within_3.6_Å_of_the_guest_xyz": "Ge 0.90 1.99 0.75; Se -0.32 -0.02 2.38; Se -1.10 -1.42 -1.76; Se 1.51 0.51 -1.99; Ge -0.55 0.52 -3.08; Ge 1.91 -0.83 2.50; Se 1.61 -2.76 1.21"}, "hops": [{"top_eV": 2.43, "neighbours_at_the_top_Å": "Ge 2.30, Se 2.36, Se 2.47, Se 2.76, Ge 2.93", "next_site_eV": 1.43, "neighbours_there_Å": "Ge 2.33, Se 2.46, Se 2.48, Se 2.50, Se 2.55", "guest_moves_Å": 3.6, "film's_largest_move_Å": 1.8, "lesser_sites_passed": 1}, {"top_eV": 2.46, "neighbours_at_the_top_Å": "Ge 2.31, Se 2.41, Se 2.52, Se 2.55", "next_site_eV": 1.5, "neighbours_there_Å": "Ge 2.36, Se 2.41, Se 2.44, Se 2.54, Se 2.59", "guest_moves_Å": 3.0, "film's_largest_move_Å": 1.6, "lesser_sites_passed": 4}, {"top_eV": 2.27, "neighbours_at_the_top_Å": "Se 2.50, Se 2.51, Se 2.51, Se 2.56, Se 3.09", "next_site_eV": 1.57, "neighbours_there_Å": "Se 2.46, Se 2.50, Se 2.53, Se 2.56, Se 2.60", "guest_moves_Å": 4.7, "film's_largest_move_Å": 1.9, "lesser_sites_passed": 6}, {"top_eV": 2.21, "top_is": "the highest point of a pull or a band, as no saddle converged", "neighbours_at_the_top_Å": "Se 2.39, Se 2.48, Se 2.49, Se 2.58, Se 2.65", "next_site_eV": 1.26, "neighbours_there_Å": "Se 2.40, Se 2.47, Se 2.47, Se 2.60, Se 2.75, Ge 3.06", "guest_moves_Å": 2.6, "film's_largest_move_Å": 1.2, "lesser_sites_passed": 3}, {"top_eV": 2.26, "neighbours_at_the_top_Å": "Se 2.41, Se 2.42, Se 2.52, Ge 2.60, Se 2.62, Se 3.00", "next_site_eV": 1.55, "neighbours_there_Å": "Se 2.47, Se 2.49, Se 2.49, Se 2.53, Se 2.57, Se 2.57", "guest_moves_Å": 0.5, "film's_largest_move_Å": 1.6, "lesser_sites_passed": 3}, {"top_eV": 2.29, "top_is": "the highest point of a pull or a band, as no saddle converged", "neighbours_at_the_top_Å": "Ge 2.30, Se 2.45, Se 2.55, Se 2.57, Se 2.85", "next_site_eV": 1.75, "neighbours_there_Å": "Ge 2.35, Se 2.50, Se 2.51, Se 2.62, Se 2.68, Se 3.13", "guest_moves_Å": 1.3, "film's_largest_move_Å": 1.7, "lesser_sites_passed": 2}], "film's_bonds_changed_at_the_end": {"broken": {"Ge–Se": 2}, "made": {"Ge–Se": 2}}, "lasting_change_in_the_film_eV": -0.44}}, "cell 2": {"search": "7 paths that a learned potential proposed, 270 pulls (31 of them drawing together atoms of the film that had lost a bond) and 20 bands met 271 sites and 36 converged saddles, in 19,965 force calls, of which the last 5,071 gained little or nothing. It had gone on from a lower site that was found after it first ended.", "barrier_eV": {"r²SCAN": 2.59, "r²SCAN+rVV10": 2.58, "PBEsol": 2.55, "HSE06": 2.61, "DD-PBE0": 2.54}, "r²SCAN": {"lowest_site": {"film's_bonds_changed": {"broken": {"Ge–Se": 4, "Se–Se": 1}, "made": {"Ge–Se": 3}}, "neighbours_Å": "Ge 2.33, Ge 2.36, Se 2.46, Se 2.52, Se 2.57, Se 2.69, Ge 3.07", "guest's_Bader_charge_e": -0.04, "cell's_moment_μB": 1.0, "guest's_Hirshfeld_moment_μB": 0.11, "highest_filled_level": {"share_on_the_guest": 0.12}, "lowest_empty_level": {"share_on_the_guest": 0.09}, "film's_strain_energy_eV": 2.38, "atoms_within_3.6_Å_of_the_guest_xyz": "Ge -0.82 0.08 2.18; Ge -2.08 0.73 -0.84; Se 0.59 2.39 -0.14; Se -0.63 -2.44 -0.09; Se 1.42 -0.51 -2.08; Se 1.57 -0.46 2.14; Ge 0.62 1.78 -2.43; Ge 1.19 -2.67 1.32"}, "highest_top": {"distance_from_the_lowest_site_Å": 7.9, "film's_bonds_changed_since_then": {"broken": {"Ge–Se": 3}, "made": {"Ge–Se": 4, "Se–Se": 1}}, "neighbours_Å": "Ge 2.34, Se 2.56, Se 2.56, Se 2.56, Se 3.08, Ge 3.10, Ge 3.17", "guest's_Bader_charge_e": 0.06, "cell's_moment_μB": 1.0, "guest's_Hirshfeld_moment_μB": 0.71, "highest_filled_level": {"share_on_the_guest": 0.38}, "film's_strain_energy_eV": 0.6, "atoms_within_3.6_Å_of_the_guest_xyz": "Ge -1.87 -1.28 0.59; Se -0.86 -1.66 -1.74; Se 0.35 -1.93 1.64; Se 2.22 1.21 -0.41; Se -1.19 2.35 -1.60; Ge 0.59 -3.01 -0.45; Ge 1.00 1.85 -2.37; Se -2.99 0.74 1.22; Ge 2.90 -0.56 -1.92"}, "hops": [{"top_eV": 2.17, "neighbours_at_the_top_Å": "Se 2.31, Se 2.39, Se 2.43, Se 2.45", "next_site_eV": 1.33, "neighbours_there_Å": "Se 2.43, Se 2.47, Se 2.48, Se 2.50, Se 2.75", "guest_moves_Å": 3.8, "film's_largest_move_Å": 0.7, "lesser_sites_passed": 4}, {"top_eV": 2.44, "neighbours_at_the_top_Å": "Ge 2.34, Se 2.37, Se 2.40, Se 3.06", "next_site_eV": 1.33, "neighbours_there_Å": "Ge 2.36, Ge 2.38, Ge 2.49, Se 2.55, Se 2.62, Se 2.66", "guest_moves_Å": 4.3, "film's_largest_move_Å": 1.6, "lesser_sites_passed": 9}, {"top_eV": 1.92, "neighbours_at_the_top_Å": "Ge 2.32, Ge 2.35, Se 2.47, Se 2.61, Se 2.66, Ge 3.03, Ge 3.09", "next_site_eV": 0.57, "neighbours_there_Å": "Ge 2.32, Ge 2.34, Ge 2.37, Se 2.43, Se 2.58, Se 2.97", "guest_moves_Å": 2.6, "film's_largest_move_Å": 1.5, "lesser_sites_passed": 3}, {"top_eV": 2.32, "neighbours_at_the_top_Å": "Ge 2.34, Ge 2.35, Se 2.36, Se 2.46", "next_site_eV": 1.38, "neighbours_there_Å": "Ge 2.34, Se 2.44, Se 2.45, Se 2.48, Se 2.51", "guest_moves_Å": 2.4, "film's_largest_move_Å": 2.3, "lesser_sites_passed": 6}, {"top_eV": 2.33, "neighbours_at_the_top_Å": "Ge 2.37, Se 2.41, Se 2.50, Se 2.51", "next_site_eV": 1.6, "neighbours_there_Å": "Ge 2.35, Se 2.37, Se 2.50, Se 2.54, Se 2.67", "guest_moves_Å": 3.1, "film's_largest_move_Å": 1.3, "lesser_sites_passed": 3}, {"top_eV": 2.59, "neighbours_at_the_top_Å": "Ge 2.34, Se 2.56, Se 2.56, Se 2.56, Se 3.08, Ge 3.10, Ge 3.17", "next_site_eV": 0.91, "neighbours_there_Å": "Ge 2.42, Se 2.43, Se 2.50, Se 2.58, Se 2.64", "guest_moves_Å": 5.0, "film's_largest_move_Å": 1.5, "lesser_sites_passed": 2}], "film's_bonds_changed_at_the_end": {"broken": {"Ge–Se": 4}, "made": {"Ge–Se": 4, "Se–Se": 1}}, "lasting_change_in_the_film_eV": -0.31}}, "cell 3": {"search": "6 paths that a learned potential proposed, 330 pulls (62 of them drawing together atoms of the film that had lost a bond) and 18 bands met 319 sites and 57 converged saddles, in 26,664 force calls, of which the last 4,635 gained little or nothing.", "barrier_eV": {"r²SCAN": 1.99, "r²SCAN+rVV10": 2.04, "PBEsol": 2.11, "HSE06": 2.04, "DD-PBE0": 2.07}, "r²SCAN": {"lowest_site": {"film's_bonds_changed": {"broken": {"Ge–Se": 2, "Se–Se": 1}, "made": {"Se–Se": 1}}, "neighbours_Å": "Se 2.45, Se 2.48, Se 2.52, Se 2.52, Se 2.54, Se 2.55, Ge 3.09", "guest's_Bader_charge_e": 0.36, "cell's_moment_μB": 1.0, "guest's_Hirshfeld_moment_μB": 0.06, "film's_strain_energy_eV": 3.4, "atoms_within_3.6_Å_of_the_guest_xyz": "Se 0.52 2.08 -1.18; Se -1.60 1.09 1.55; Se -1.99 -0.50 -1.46; Se 1.78 0.80 1.60; Se 1.44 -1.39 -1.57; Se -0.61 -2.17 1.19; Ge -0.29 -0.60 -3.02; Ge -0.05 -3.36 -1.03"}, "highest_top": {"distance_from_the_lowest_site_Å": 5.4, "film's_bonds_changed_since_then": {"broken": {"Ge–Se": 2}, "made": {"Ge–Se": 3}}, "neighbours_Å": "Se 2.39, Se 2.40, Se 2.43, Se 2.45", "guest's_Bader_charge_e": 0.12, "cell's_moment_μB": 1.0, "guest's_Hirshfeld_moment_μB": 0.67, "highest_filled_level": {"share_on_the_guest": 0.43}, "lowest_empty_level": {"share_on_the_guest": 0.33}, "film's_strain_energy_eV": 0.47, "atoms_within_3.6_Å_of_the_guest_xyz": "Se -0.74 -2.26 0.28; Se 2.29 0.18 0.68; Se -1.02 1.01 -1.96; Se -0.79 1.81 1.45; Ge 0.28 -2.40 2.46"}, "hops": [{"top_eV": 1.59, "top_is": "the highest point of a pull or a band, as no saddle converged", "neighbours_at_the_top_Å": "Se 2.36, Se 2.41, Se 2.44, Se 2.59", "next_site_eV": 0.85, "neighbours_there_Å": "Se 2.32, Ge 2.43, Se 2.47, Se 2.50, Se 2.67", "guest_moves_Å": 1.4, "film's_largest_move_Å": 3.1, "lesser_sites_passed": 4}, {"top_eV": 1.78, "neighbours_at_the_top_Å": "Ge 2.32, Se 2.35, Se 2.39, Se 2.63, Se 2.71, Ge 3.12", "next_site_eV": 0.85, "neighbours_there_Å": "Ge 2.38, Se 2.38, Se 2.50, Se 2.62, Se 2.70", "guest_moves_Å": 5.3, "film's_largest_move_Å": 2.4, "lesser_sites_passed": 7}, {"top_eV": 1.99, "neighbours_at_the_top_Å": "Se 2.39, Se 2.40, Se 2.43, Se 2.45", "next_site_eV": 1.06, "neighbours_there_Å": "Se 2.41, Ge 2.42, Se 2.43, Se 2.53, Se 2.56", "guest_moves_Å": 1.4, "film's_largest_move_Å": 1.5, "lesser_sites_passed": 1}, {"top_eV": 1.96, "neighbours_at_the_top_Å": "Ge 2.28, Se 2.40, Se 2.57, Se 2.57, Ge 2.73", "next_site_eV": 1.31, "neighbours_there_Å": "Ge 2.32, Se 2.42, Se 2.44, Se 2.48, Se 2.62", "guest_moves_Å": 4.0, "film's_largest_move_Å": 1.2, "lesser_sites_passed": 5}, {"top_eV": 1.93, "neighbours_at_the_top_Å": "Ge 2.29, Se 2.38, Se 2.49, Se 2.93, Ge 3.13, Se 3.20", "next_site_eV": 1.19, "neighbours_there_Å": "Ge 2.31, Se 2.42, Se 2.57, Se 2.59, Se 2.65", "guest_moves_Å": 2.3, "film's_largest_move_Å": 1.6, "lesser_sites_passed": 1}, {"top_eV": 1.72, "neighbours_at_the_top_Å": "Ge 2.32, Se 2.36, Ge 2.42, Se 2.55", "next_site_eV": 1.41, "neighbours_there_Å": "Ge 2.35, Se 2.36, Ge 2.40, Se 2.57, Se 2.62", "guest_moves_Å": 1.8, "film's_largest_move_Å": 0.8, "lesser_sites_passed": 1}], "film's_bonds_changed_at_the_end": {"broken": {"Ge–Se": 3}, "made": {"Ge–Se": 3}}, "lasting_change_in_the_film_eV": -0.53}}}, "doubts": ["Some of these results are doubtful; see the notes after them."], "notes_on_the_results": {"doubts": ["At the lowest site in cell 1, the guest binds to or undoes a flaw of the cell's own (Ge with 2 bonds), which may hold some of the charge, and may be rarer in a real film.", "At the lowest site in cell 2, the guest binds to or undoes a flaw of the cell's own (Ge with 3 bonds), which may hold some of the charge, and may be rarer in a real film.", "At the lowest site in cell 3, the guest binds to or undoes a flaw of the cell's own (Se with 1 bonds), which may hold some of the charge, and may be rarer in a real film."]}, "run_times": ["further relaxations at one charge, in r²SCAN at the searches' cutoff, in our DFT code, 3 runs (103 atoms): 4,477 to 9,906 s each on 16 vCPUs (AMD EPYC, Intel Xeon).", "a stretch of the search for hops, in r²SCAN at the searches' cutoff, in our DFT code, 6 runs (103 atoms): 8,398 to 10,710 s each on 16 vCPUs (AMD EPYC, AMD EPYC 9755, Intel Xeon).", "a stretch of the search for hops, in r²SCAN at the searches' cutoff, in our DFT code, 8 runs (103 atoms): 295 to 3,199 s each on one H100.", "searches for saddles and their ends with a learned potential, and not DFT, 6 runs (103 atoms): 288 to 716 s each on one shared H100.", "saddles from proposed paths, in r²SCAN at the searches' cutoff, in our DFT code, 3 runs (103 atoms): 518 to 668 s each on one H100.", "bands that could complete a lower chain, in r²SCAN at the searches' cutoff, in our DFT code, 4 runs (103 atoms): 73 to 197 s each on one H100.", "single points in r²SCAN, with the search for lower states, in our DFT code, 13 runs (102 to 103 atoms): 186 to 3,057 s each on 8 vCPUs (AMD EPYC, AMD EPYC 9755, Intel Xeon).", "single points in r²SCAN, then r²SCAN+rVV10, then PBEsol, with the search for lower states, in our DFT code, 9 runs (103 atoms): 616 to 2,779 s each on 8 vCPUs (AMD EPYC, AMD EPYC 9755, Intel Xeon, Intel Xeon Platinum 8259CL).", "single points in HSE06, then DD-PBE0, with the search for lower states, in our DFT code, 9 runs (103 atoms): 43 to 81 s each on one H100.", "relaxations of the film with the guest taken out, in r²SCAN at the searches' cutoff, in our DFT code, 4 runs (102 atoms): 522 to 787 s each on 4 vCPUs (AMD EPYC, AMD EPYC 9755, Intel Xeon)."]}